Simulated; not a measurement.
{"formula": "Ba2Zn3GaAl4", "space_group": "P-4m2", "property": "orbital make-up of the electronic states", "method": {"name": "r²SCAN, with Löwdin's projections of the states", "program": "our DFT code", "known_error": "In our tests on 61 crystals, our DFT code and VASP agreed within 0.05 eV on a centre and 1 point on a share nine times in ten, but another choice of orbitals often changes a share by 10 to 60% of itself, and typically moves a centre by 0.1 eV, or by 0.3 for an early metal's d and 0.7 for a metal's p."}, "notes": ["Our DFT code projects the states on free atoms' orbitals, made orthogonal by Löwdin's method, and our own script averages over energy, so counts and shares are approximate.", "A shell's centre is the mean energy of the middle 80% of its filled states, over all its element's atoms, and its marks are the means around their 10% and 90% points. Its count includes its share of the bonds, so a formally empty shell has one too.", "In our tests against measurement (in arXiv:1505.05245 and arXiv:2007.11150), r²SCAN put the d states of Zn and Cd 1.6 to 3.2 eV too high.", "Energies are from the Fermi level, and states are counted down to −17 eV. A shell may have gaps between its marks, so its centre is a mean and needn't be a level. Weight in a distant band can pull a mark far out, and the centre too.", "Densities of states are of both spins, and are converged to about 5%, except beside narrow peaks and in dips. Those at the Fermi level are averaged over about 0.1 eV, so beside a steep edge they take in its tail.", "The rest of the states lies in shells that aren't named, such as most elements' outer s, or in no orbital, as between the atoms. Most metals' empty p shells aren't projected on, so their neighbours' counts and shares take in part of that weight.", "The empty d shell of Ba is projected on for the shares, and not for the counts.", "The d shell of Ba is wide enough to take in part of the neighbours' states, so its weight at the Fermi level can be too high.", "These states are calculated without spin–orbit coupling, which would split Ba 5p."], "structure": {"cell": {"a": 4.466, "c": 11.251}, "sites": [["Ba", "2g", 0, 0.5, 0.2468], ["Zn", "1a", 0, 0, 0], ["Zn", "2g", 0, 0.5, 0.6309], ["Ga", "1b", 0.5, 0.5, 0], ["Al", "1c", 0.5, 0.5, 0.5], ["Al", "1d", 0, 0, 0.5], ["Al", "2g", 0, 0.5, 0.8718]], "relaxed_in": "r²SCAN", "starting_structure": "a calculated one from the Alexandria database"}, "values": {"filled_shells": {"Ba 5p": {"electrons_per_atom": 5.9, "centre_eV": -13.23, "lower_mark_eV": -13.4, "upper_mark_eV": -12.1}, "Zn 3d": {"electrons_per_atom": 10.0, "centre_eV": -7.33, "lower_mark_eV": -7.5, "upper_mark_eV": -7.2}, "Ga 4s": {"electrons_per_atom": 1.2, "centre_eV": -6.42, "lower_mark_eV": -8.6, "upper_mark_eV": -2.7}, "Ga 4p": {"electrons_per_atom": 2.6, "centre_eV": -2.91, "lower_mark_eV": -7.0, "upper_mark_eV": -0.6}, "Al 3p": {"electrons_per_atom": 2.8, "centre_eV": -2.38, "lower_mark_eV": -7.3, "upper_mark_eV": -0.4}}, "states_at_the_fermi_level_per_eV_per_atom": 0.34, "mean_states_per_eV_per_atom_in_ranges_from_the_fermi_level": {"−1.5 to 0 eV": 0.52, "−0.3 to 0 eV": 0.42, "0 to 0.3 eV": 0.38, "0 to 1.5 eV": 0.27}, "shares_at_the_fermi_level_percent": {"Al 3p": 47, "Ba 5d": 29, "Ga 4p": 6, "Zn 3d": 1, "Ga 4s": 1, "the rest": 16}, "states_at_the_fermi_level_per_eV_per_atom_of_its_element": {"Ba 5d": 0.5, "Zn 3d": 0.012, "Ga 4s": 0.021, "Ga 4p": 0.21, "Al 3p": 0.4}}, "ground_state": {"method": "r²SCAN", "program": "our DFT code", "energy_above_hull_meV_per_atom": 34, "magnetic_order": "none"}, "notes_on_the_results": {"notes": ["Within 1.5 eV of the Fermi level the density of states, per eV and atom and averaged over about 0.1 eV, is highest (0.64) at −0.70 eV. It stays above half of that from −2.53 to +0.33 eV, which reaches beyond those 1.5 eV. Within 1.5 eV of the Fermi level it is lowest (0.15) at +1.00 eV."]}, "run_times": {"this_property": ["Our DFT code, r²SCAN single point with density of states, 2 runs (10 atoms, 256 k-points, 1,350-point k-mesh for the density of states): 17 to 45 s each on 16 vCPUs.", "Of these, the runs added for the analysis of the shells (methods run: r²SCAN) used 12 vCPU-minutes.", "Of these, the runs added for the analysis of the Fermi level (methods run: r²SCAN) used 4.5 vCPU-minutes.", "A calculation may also rest on runs that weren't added for it."]}}